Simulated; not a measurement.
{"formula": "C14H15ClN2", "space_group": "P2_1", "property": "refractive index and optical absorption", "method": {"name": "r²SCAN+rVV10 by independent particles, moved to HSE06's gap, without excitons, local fields, phonons or spin–orbit coupling", "program": "dft", "known_error": "In our tests on three crystals of molecules or rare-gas atoms the refractive index was 6 to 9% too high, partly because their relaxed cells are denser than the measured ones."}, "notes": ["Local fields, which are strong in a molecule or a molecular ion, would lower the index most along its bonds, and can halve the birefringence.", "The onsets rest on HSE06's gap, which is too narrow in such crystals, and leave out excitons, which lower a real edge and so take back much of that error, or reverse it. In our two tests, that gap lay 0.3 and 0.4 eV above the measured edge of absorption.", "Coordinates of k are in the reciprocal axes of the conventional cell.", "The remaining notes are on the crystal's structure and ground state.", "In a crystal of molecules, the gap in r²SCAN+rVV10 was typically 35 to 45% narrower than by G₀W₀ in our tests."], "structure": {"cell": {"a": 7.093, "b": 6.854, "c": 12.884, "beta": 96.84}, "sites": [["C", "2a", 0.0204, 0, 0.2289], ["C", "2a", 0.0236, 0.7803, 0.8852], ["C", "2a", 0.0703, 0.189, 0.2015], ["C", "2a", 0.0916, 0.1872, 0.442], ["C", "2a", 0.1237, 0.3979, 0.83], ["C", "2a", 0.1702, 0.6779, 0.9432], ["C", "2a", 0.2192, 0.1117, 0.3693], ["C", "2a", 0.2199, 0.4897, 0.9172], ["C", "2a", 0.2296, 0.4717, 0.3087], ["C", "2a", 0.237, 0.2574, 0.2771], ["C", "2a", 0.4039, 0.5312, 0.3832], ["C", "2a", 0.4003, 0.7806, 0.6978], ["C", "2a", 0.4241, 0.2144, 0.2311], ["C", "2a", 0.4149, 0.9943, 0.667], ["H", "2a", 0.0122, 0.4268, 0.0922], ["H", "2a", 0.0834, 0.8401, 0.3655], ["H", "2a", 0.0987, 0.5004, 0.3433], ["H", "2a", 0.1618, 0.251, 0.8092], ["H", "2a", 0.2244, 0.5608, 0.2378], ["H", "2a", 0.2747, 0.7565, 0.7375], ["H", "2a", 0.2889, 0.037, 0.6146], ["H", "2a", 0.3349, 0.4157, 0.9641], ["H", "2a", 0.3563, 0.0807, 0.4144], ["H", "2a", 0.3797, 0.6909, 0.6269], ["H", "2a", 0.3922, 0.685, 0.4041], ["H", "2a", 0.417, 0.2915, 0.1561], ["H", "2a", 0.4077, 0.4479, 0.4563], ["H", "2a", 0.4322, 0.0586, 0.2137], ["H", "2a", 0.4187, 0.086, 0.7371], ["N", "2a", -0.0135, 0.2382, 0.4982], ["N", "2a", 0.1369, 0.937, 0.317], ["Cl", "2a", 0.2971, 0.7911, 0.051]], "relaxed_in": "r²SCAN+rVV10", "starting_structure": "a measured one from the Crystallography Open Database"}, "values": {"refractive_index_at_long_wavelengths": 1.7, "electronic_permittivity": 2.9, "refractive_index_at_589_nm": 1.74, "refractive_index_at_589_nm_by_polarisation": {"at 31° from a": 1.65, "along b": 1.72, "at 38° from c": 1.84}, "birefringence_at_long_wavelengths": 0.161, "birefringence_at_589_nm": 0.19, "abbe_number": 27, "onset_of_direct_absorption_at_1_per_μm_eV": 4.37, "onset_above_band_gap_eV": 0.06, "onset_of_direct_absorption_at_10_per_μm_eV": 4.41, "direct_absorption_at_589_nm_per_μm": 0, "efficiency_of_an_ideal_solar_cell_0.5_μm_thick_by_direct_absorption_percent": 0.0}, "ground_state": {"method": "r²SCAN+rVV10", "program": "dft", "energy_above_hull_meV_per_atom": 207, "magnetic_order": "none"}, "notes_on_the_results": {"notes": ["Every transition is moved up by 0.82 eV, which makes the least direct gap 4.37 eV, as in HSE06. The band gap in HSE06 is 4.31 eV, and without phonons nothing is absorbed between the two.", "The transition across r²SCAN+rVV10's least direct gap, at the zone-boundary point k = (0.5, 0, 0), is weak: its Kane energy 2|p|²/m is 0.22 eV, as a mean over polarisations. The first transition at that point whose mean Kane energy is 1 eV or more lies 0.33 eV higher. But absorption is strong just above that gap, so the transition across the least direct gap doesn't describe the edge.", "Some polarisation reaches 1 per μm at 4.37 eV, and at 4.45 eV all of them do, a spread of 0.08 eV. The first polarisation lies along b and the last at 25° from c, 90° apart.", "Up to 11 eV, the mean ε₂, smoothed by 0.1 eV, has 6 peaks, of which the lowest in energy and the most prominent are 1.4 at 4.5 eV, 2.6 at 4.9 eV, 2.0 at 5.8 eV and 2.1 at 9.1 eV.", "The remaining notes are on the crystal's structure and ground state.", "Its volume ends 6% smaller than in the measured structure from which it began. The calculation leaves out thermal and zero-point expansion."]}, "run_times": {"this_property": ["HSE06 single point with band energies (64 atoms, 12 k-points, bands at 7 k-points): 97 s on 16 vCPUs (Intel Xeon).", "r²SCAN+rVV10 single point with independent-particle optics (64 atoms, 36 k-points, 18-point k-mesh for the optics, 240 bands, k·p interpolation between the k-points): 59 s on 16 vCPUs (Intel Xeon).", "r²SCAN+rVV10 single point with independent-particle optics (64 atoms, 36 k-points, 1 k-point for the optics, 96 empty bands): 38 s on 16 vCPUs (Intel Xeon).", "Together these used 52 vCPU-minutes."]}}